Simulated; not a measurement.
{"material": "amorphous Be₀.₇Y₀.₃O₁.₁₅ on monolayer MoS₂", "family": "amorphous insulators on monolayer channels", "design": {"channel": "MoS2", "host": "Be", "guest": "Y", "share": 0.3, "nitrogen": 0}, "what": "one periodic stack of amorphous Be₀.₇Y₀.₃O₁.₁₅ and monolayer MoS₂, with two interfaces", "formula": "Be46Mo12Y20H8O80S24", "method": "A stack is periodic, with one perfect trigonal prismatic sheet of 12 formula units between the two faces of a film of the insulator. The film was melted and quenched alone by the learned potential PET-MAD, with every mass set to 25 u, and four hydrogens on each face, which extra anions balance (two H₂O in an oxide). Restraints kept it within 21 Å, the anions apart, and each hydrogen on an anion near its face. That potential, with D3's dispersion, laid the sheet on the film and set the stack's height. Then r²SCAN+rVV10 relaxed its atoms for up to about eight steps at Γ, and r²SCAN at one other k-point lined up the sheet and the film's middle by the potentials at their atoms. The insulator's edges are medians over 6 cells of the glass alone, which PET-MAD quenched and r²SCAN relaxed. They are from PBE0 with 1/ε∞ of exact exchange, in one snapshot of PET-MAD's zero-point and 300 K vibrations. The sheet is cut from the 2H crystal, as r²SCAN+rVV10 relaxes that. Its edges are the free sheet's in HSE06, each moved as spin–orbit coupling moves r²SCAN's. The code is our DFT code, but for the crystal, the spin–orbit shifts and the glass's ε∞, which are VASP's.", "check_against_measurements": {"summary": "This method failed its check, against 20 barriers for holes by photoemission on MoS₂ and WS₂ of one or more layers. A change of insulator was 1.31 eV off (root mean square), where 0.5 was allowed and predicting no change gives 1.28. The values were 1.0 eV off, and the worst, one each of TiO₂ and ZnO, 2.5 eV. Three changes of channel on silica were 0.95 eV off, against 0.57. Six conduction edges by internal photoemission were from 0.4 eV too low to 1.4 eV too high. These figures are from before hydrogen was tethered to the anions in the melt. The channel's gap, which the barrier for electrons subtracts, is unchecked, as are the density, the permittivity and the bonds.", "properties": {}}, "caveats": ["The barriers rest on the dipoles of the film's faces, which the potential and the assumed amount of hydrogen set, and the standard errors leave that out. The potential feels no long-range field, and nothing keeps a film unpolarised. So a stack's barriers are for the film's middle, between faces whose own can differ by 2 eV. An insulator that is grown on a sheet may meet it quite differently, and its screening of the sheet's gap isn't included.", "A stack has a gap if r²SCAN gives it over 0.3 eV at its one k-point. The others are averaged in, and the mean is unsound if they are the majority.", "By our own rule, a cell is partly crystallised if its cations' strongest Bragg peak is over half a perfect crystal's. Glassy ones have 0.15 to 0.4 of it, and some lie between.", "The hybrid's gaps of these glasses can miss those of real films by about 2 eV either way. Silica's is 9.9 eV against a measured 8.9 (Afanas'ev and Stesmans, 2000).", "The quick quench leaves defects in some films, such as molecules of water, or silicon with under four anions."], "this_stack": {"electron_barrier_ev": 3.71, "hole_barrier_ev": 1.151, "r2scan_gap_at_one_k_point_ev": 1.871}, "mean_of_all_stacks": {"electron_barrier_ev": 3.649, "hole_barrier_ev": 1.206, "percent_with_a_gap": 100.0}, "partly_crystallised": false, "strongest_bragg_peak_of_the_cations": 0.122, "closest_pair_across_without_hydrogen": {"atoms": "S–Be", "angstrom": 2.74}, "hydrogens_on_no_anion": 0, "oxygens_with_two_or_more_hydrogens": 2, "quench_ps": 15.0, "structure_from_learned_potential": {"lattice_angstrom": [[11.0, 0.0, 0.0], [-5.5, 9.526, 0.0], [0.0, 0.0, 25.358]], "sites_fractional": [["Mo", 0.193, 0.6561, 0.0589], ["S", 0.8596, 0.322, 0.9983], ["S", 0.86, 0.3222, 0.1206], ["Mo", 0.3593, 0.9878, 0.0591], ["S", 0.0257, 0.6543, 0.9979], ["S", 0.0272, 0.6569, 0.1204], ["Mo", 0.1926, 0.1535, 0.0587], ["S", 0.8596, 0.8214, 0.9971], ["S", 0.8593, 0.8217, 0.1196], ["Mo", 0.3598, 0.4892, 0.0588], ["S", 0.0262, 0.1552, 0.9974], ["S", 0.0271, 0.1542, 0.1193], ["Mo", 0.5252, 0.8212, 0.0587], ["S", 0.1928, 0.489, 0.9977], ["S", 0.1932, 0.4893, 0.1201], ["Mo", 0.5278, 0.3218, 0.0596], ["S", 0.1934, 0.9877, 0.9974], ["S", 0.1924, 0.9879, 0.1201], ["Mo", 0.693, 0.6553, 0.0584], ["S", 0.3608, 0.3207, 0.999], ["S", 0.359, 0.3218, 0.1203], ["Mo", 0.8592, 0.9877, 0.0584], ["S", 0.5261, 0.6552, 0.9972], ["S", 0.5264, 0.6555, 0.1199], ["Mo", 0.6925, 0.1551, 0.0595], ["S", 0.3594, 0.8223, 0.9975], ["S", 0.3595, 0.8219, 0.1202], ["Mo", 0.8607, 0.4894, 0.0596], ["S", 0.5263, 0.1553, 0.9984], ["S", 0.5256, 0.1547, 0.121], ["Mo", 0.0263, 0.8214, 0.0587], ["S", 0.695, 0.488, 0.9982], ["S", 0.6939, 0.4906, 0.1205], ["Mo", 0.0265, 0.3219, 0.059], ["S", 0.6917, 0.9887, 0.9978], ["S", 0.6925, 0.9874, 0.1201], ["Y", 0.9485, 0.1103, 0.5546], ["Y", 0.7115, 0.2949, 0.7928], ["O", 0.4223, 0.4902, 0.5829], ["Be", 0.7482, 0.4941, 0.309], ["O", 0.4753, 0.7012, 0.4391], ["Y", 0.9211, 0.5646, 0.6894], ["O", 0.6674, 0.1183, 0.6421], ["O", 0.5988, 0.7852, 0.5372], ["O", 0.3322, 0.7784, 0.5276], ["O", 0.2598, 0.2786, 0.7463], ["Be", 0.7891, 0.0983, 0.7582], ["Be", 0.5028, 0.1946, 0.5127], ["O", 0.3598, 0.4124, 0.4604], ["Y", 0.2328, 0.0577, 0.7524], ["Be", 0.7694, 0.2325, 0.4987], ["O", 0.9332, 0.3045, 0.6084], ["Y", 0.734, 0.7542, 0.5933], ["Y", 0.4942, 0.5395, 0.3877], ["Be", 0.3931, 0.2993, 0.4803], ["O", 0.7809, 0.1757, 0.3115], ["O", 0.3981, 0.809, 0.6366], ["Be", 0.4222, 0.5994, 0.8042], ["O", 0.8786, 0.1193, 0.7051], ["Y", 0.2003, 0.0538, 0.6166], ["Y", 0.8143, 0.5214, 0.4921], ["Y", 0.1857, 0.6971, 0.5946], ["Be", 0.5899, 0.297, 0.4299], ["O", 0.0983, 0.7592, 0.8727], ["Be", 0.3523, 0.0297, 0.434], ["O", 0.8954, 0.2373, 0.7969], ["Be", 0.6636, 0.3794, 0.8882], ["O", 0.7574, 0.5941, 0.6463], ["O", 0.5212, 0.7556, 0.8207], ["Be", 0.3708, 0.8837, 0.6847], ["O", 0.6346, 0.0846, 0.7592], ["O", 0.2782, 0.9423, 0.8129], ["Be", 0.2033, 0.6513, 0.7532], ["Be", 0.3385, 0.348, 0.6892], ["O", 0.939, 0.5546, 0.5855], ["O", 0.4722, 0.0413, 0.8769], ["Be", 0.6817, 0.8708, 0.8361], ["O", 0.965, 0.9177, 0.5826], ["Y", 0.0913, 0.3323, 0.7401], ["Y", 0.6927, 0.8841, 0.4566], ["O", 0.7933, 0.8178, 0.8598], ["O", 0.9195, 0.3803, 0.5054], ["O", 0.5216, 0.3785, 0.8941], ["Be", 0.3439, 0.0498, 0.8593], ["Be", 0.5775, 0.4806, 0.8456], ["Be", 0.0572, 0.4025, 0.4793], ["Y", 0.4691, 0.9202, 0.804], ["O", 0.2735, 0.5505, 0.7685], ["O", 0.7387, 0.74, 0.4098], ["Be", 0.2962, 0.3418, 0.6059], ["Y", 0.3099, 0.7326, 0.4035], ["O", 0.7306, 0.6138, 0.3323], ["O", 0.491, 0.4827, 0.7086], ["O", 0.6451, 0.4654, 0.4258], ["O", 0.4215, 0.9681, 0.3984], ["O", 0.0155, 0.1602, 0.3219], ["O", 0.8016, 0.6696, 0.739], ["Be", 0.8628, 0.1262, 0.8429], ["O", 0.4412, 0.046, 0.5365], ["Be", 0.9179, 0.9592, 0.8253], ["O", 0.6808, 0.5396, 0.5524], ["Be", 0.2721, 0.2544, 0.3775], ["Be", 0.296, 0.9078, 0.5189], ["O", 0.6448, 0.7404, 0.6774], ["O", 0.9583, 0.8913, 0.3505], ["O", 0.6415, 0.3443, 0.2928], ["O", 0.4731, 0.4913, 0.8103], ["Be", 0.2155, 0.3972, 0.4361], ["O", 0.914, 0.1678, 0.226], ["O", 0.6965, 0.3418, 0.6079], ["O", 0.1516, 0.494, 0.5688], ["O", 0.6593, 0.2731, 0.4837], ["O", 0.9275, 0.7452, 0.5065], ["O", 0.7291, 0.4972, 0.8415], ["Be", 0.7342, 0.2882, 0.3252], ["O", 0.7096, 0.2723, 0.8838], ["Be", 0.531, 0.2823, 0.3365], ["O", 0.056, 0.3852, 0.295], ["O", 0.9354, 0.0018, 0.4709], ["Be", 0.4444, 0.3832, 0.7627], ["Be", 0.7607, 0.5019, 0.599], ["O", 0.7913, 0.9613, 0.7876], ["Be", 0.9758, 0.4323, 0.5666], ["O", 0.4518, 0.2968, 0.5343], ["Y", 0.0141, 0.8649, 0.434], ["O", 0.2308, 0.3969, 0.6602], ["Be", 0.0332, 0.0483, 0.3498], ["Be", 0.9717, 0.5907, 0.3685], ["Be", 0.7598, 0.6066, 0.3959], ["O", 0.3535, 0.0132, 0.6827], ["O", 0.2707, 0.1382, 0.8706], ["O", 0.2328, 0.3771, 0.3741], ["O", 0.6152, 0.2287, 0.3759], ["O", 0.0537, 0.6325, 0.7639], ["Be", 0.6307, 0.1103, 0.8863], ["O", 0.9898, 0.1009, 0.858], ["Be", 0.0457, 0.1355, 0.4436], ["O", 0.9132, 0.6326, 0.413], ["O", 0.367, 0.2626, 0.6466], ["Be", 0.7433, 0.0363, 0.3415], ["O", 0.1898, 0.5267, 0.4545], ["Y", 0.9195, 0.6947, 0.8107], ["Be", 0.7957, 0.7922, 0.3466], ["O", 0.1184, 0.5446, 0.6701], ["O", 0.2244, 0.9097, 0.4619], ["Be", 0.776, 0.2652, 0.6196], ["O", 0.7784, 0.9782, 0.6136], ["O", 0.4134, 0.3073, 0.3521], ["Y", 0.5609, 0.9545, 0.5728], ["Be", 0.1424, 0.1685, 0.8728], ["O", 0.008, 0.9205, 0.7895], ["Y", 0.3746, 0.6, 0.5167], ["O", 0.1647, 0.2149, 0.5795], ["O", 0.1701, 0.8748, 0.5648], ["O", 0.1404, 0.115, 0.4], ["Be", 0.1149, 0.4275, 0.6284], ["Be", 0.781, 0.0781, 0.6559], ["Be", 0.5759, 0.0731, 0.3914], ["Be", 0.1179, 0.3199, 0.3321], ["O", 0.0731, 0.2745, 0.4649], ["Be", 0.0176, 0.8366, 0.55], ["O", 0.425, 0.6765, 0.3386], ["Be", 0.5212, 0.4397, 0.5601], ["Be", 0.6664, 0.6077, 0.6958], ["O", 0.082, 0.9842, 0.688], ["O", 0.6833, 0.0239, 0.3968], ["O", 0.745, 0.0894, 0.5154], ["O", 0.4203, 0.1907, 0.4481], ["Y", 0.4086, 0.6354, 0.6854], ["O", 0.2397, 0.3273, 0.8896], ["Be", 0.9316, 0.2226, 0.2892], ["O", 0.4933, 0.2648, 0.7623], ["O", 0.7743, 0.3683, 0.7147], ["O", 0.7042, 0.0262, 0.8658], ["O", 0.3416, 0.7871, 0.7334], ["Y", 0.869, 0.8986, 0.7157], ["Y", 0.5521, 0.2315, 0.6771], ["O", 0.8763, 0.4696, 0.3278], ["Be", 0.364, 0.2925, 0.891], ["Be", 0.0327, 0.4974, 0.3164], ["O", 0.7247, 0.8859, 0.3206], ["O", 0.1196, 0.6276, 0.3518], ["H", 0.8805, 0.2134, 0.2021], ["H", 0.6231, 0.8231, 0.3195], ["H", 0.8487, 0.0685, 0.2231], ["H", 0.3743, 0.6396, 0.3062], ["H", 0.8038, 0.8229, 0.8976], ["H", 0.1781, 0.8352, 0.8491], ["H", 0.22, 0.3887, 0.9099], ["H", 0.1218, 0.7779, 0.9095]]}, "structure_after_r2scan": {"lattice_angstrom": [[11.0, 0.0, 0.0], [-5.5, 9.526, 0.0], [0.0, 0.0, 25.358]], "sites_fractional": [["Mo", 0.2161, 0.619, 0.0618], ["S", 0.8834, 0.2849, 0.9993], ["S", 0.8826, 0.2858, 0.1224], ["Mo", 0.3832, 0.9516, 0.0612], ["S", 0.0499, 0.6182, 0.9996], ["S", 0.0485, 0.6182, 0.123], ["Mo", 0.2154, 0.1174, 0.0615], ["S", 0.8827, 0.7852, 0.9992], ["S", 0.8821, 0.7845, 0.1224], ["Mo", 0.3826, 0.4517, 0.0614], ["S", 0.0497, 0.1184, 0.9996], ["S", 0.0495, 0.1178, 0.1228], ["Mo", 0.5491, 0.7846, 0.0611], ["S", 0.2159, 0.4534, 0.0005], ["S", 0.216, 0.4517, 0.1232], ["Mo", 0.5497, 0.2848, 0.061], ["S", 0.2163, 0.9514, 0.9996], ["S", 0.2159, 0.9507, 0.1228], ["Mo", 0.7155, 0.618, 0.0607], ["S", 0.381, 0.2834, 0.0008], ["S", 0.383, 0.2847, 0.123], ["Mo", 0.8829, 0.9518, 0.061], ["S", 0.5483, 0.6178, 0.9992], ["S", 0.5498, 0.6183, 0.1226], ["Mo", 0.7163, 0.1183, 0.0609], ["S", 0.3824, 0.7849, 0.9995], ["S", 0.3835, 0.7856, 0.123], ["Mo", 0.8828, 0.4518, 0.0609], ["S", 0.5497, 0.1179, 0.9996], ["S", 0.5499, 0.1186, 0.1227], ["Mo", 0.0492, 0.7846, 0.0611], ["S", 0.7165, 0.4515, 0.9992], ["S", 0.716, 0.4519, 0.1224], ["Mo", 0.0495, 0.2849, 0.0614], ["S", 0.716, 0.9512, 0.9993], ["S", 0.7159, 0.9513, 0.1225], ["Y", 0.9424, 0.1171, 0.5536], ["Y", 0.7039, 0.2961, 0.7926], ["O", 0.418, 0.5021, 0.5827], ["Be", 0.7419, 0.5073, 0.3063], ["O", 0.4693, 0.7145, 0.4384], ["Y", 0.9098, 0.5733, 0.6888], ["O", 0.664, 0.1312, 0.6423], ["O", 0.5949, 0.7982, 0.5356], ["O", 0.3263, 0.7899, 0.5268], ["O", 0.252, 0.2806, 0.7457], ["Be", 0.7839, 0.1025, 0.759], ["Be", 0.4984, 0.2061, 0.5102], ["O", 0.3534, 0.4236, 0.459], ["Y", 0.2274, 0.0604, 0.75], ["Be", 0.7668, 0.2472, 0.4992], ["O", 0.9335, 0.3267, 0.6134], ["Y", 0.7255, 0.7642, 0.5932], ["Y", 0.4891, 0.5556, 0.3865], ["Be", 0.389, 0.3121, 0.4788], ["O", 0.773, 0.1883, 0.3078], ["O", 0.4, 0.8202, 0.6348], ["Be", 0.4167, 0.6021, 0.8026], ["O", 0.8722, 0.1244, 0.7054], ["Y", 0.1949, 0.065, 0.6147], ["Y", 0.8081, 0.5334, 0.4902], ["Y", 0.1858, 0.7163, 0.5955], ["Be", 0.586, 0.31, 0.4278], ["O", 0.087, 0.7701, 0.8742], ["Be", 0.3498, 0.0418, 0.4325], ["O", 0.89, 0.2419, 0.7977], ["Be", 0.6608, 0.3827, 0.8884], ["O", 0.7481, 0.6038, 0.646], ["O", 0.5181, 0.7588, 0.8196], ["Be", 0.3725, 0.8952, 0.6827], ["O", 0.6276, 0.0851, 0.7601], ["O", 0.2712, 0.9478, 0.8117], ["Be", 0.1848, 0.651, 0.74], ["Be", 0.3324, 0.3562, 0.6896], ["O", 0.9384, 0.5726, 0.5886], ["O", 0.4656, 0.0393, 0.8767], ["Be", 0.6777, 0.8764, 0.8361], ["O", 0.9576, 0.9262, 0.5804], ["Y", 0.0876, 0.338, 0.7412], ["Y", 0.6874, 0.8973, 0.4551], ["O", 0.7915, 0.8222, 0.8592], ["O", 0.9165, 0.3947, 0.5079], ["O", 0.5198, 0.3831, 0.8965], ["Be", 0.338, 0.0495, 0.8592], ["Be", 0.5714, 0.4828, 0.8468], ["Be", 0.0501, 0.4138, 0.4792], ["Y", 0.4567, 0.9171, 0.8026], ["O", 0.2718, 0.5543, 0.7663], ["O", 0.7322, 0.7524, 0.4076], ["Be", 0.2897, 0.3539, 0.6059], ["Y", 0.3037, 0.7454, 0.4034], ["O", 0.7249, 0.6268, 0.33], ["O", 0.4855, 0.4882, 0.7096], ["O", 0.6393, 0.478, 0.424], ["O", 0.4212, 0.9816, 0.3972], ["O", 0.0044, 0.1709, 0.3237], ["O", 0.792, 0.6748, 0.739], ["Be", 0.8584, 0.1295, 0.8435], ["O", 0.4379, 0.0575, 0.5337], ["Be", 0.9154, 0.9655, 0.8247], ["O", 0.677, 0.5521, 0.5514], ["Be", 0.2669, 0.269, 0.3768], ["Be", 0.2917, 0.9183, 0.517], ["O", 0.6382, 0.749, 0.6777], ["O", 0.9536, 0.904, 0.3487], ["O", 0.6335, 0.3573, 0.2904], ["O", 0.4632, 0.4903, 0.8124], ["Be", 0.2089, 0.4095, 0.4354], ["O", 0.8978, 0.1378, 0.2292], ["O", 0.6934, 0.3554, 0.6079], ["O", 0.1495, 0.5121, 0.5724], ["O", 0.6568, 0.286, 0.4815], ["O", 0.9266, 0.7551, 0.5043], ["O", 0.7229, 0.4988, 0.8413], ["Be", 0.7276, 0.301, 0.3218], ["O", 0.7028, 0.2726, 0.8847], ["Be", 0.5247, 0.2964, 0.3348], ["O", 0.0488, 0.3937, 0.2919], ["O", 0.9307, 0.0124, 0.47], ["Be", 0.438, 0.3865, 0.7635], ["Be", 0.7563, 0.5151, 0.5984], ["O", 0.7887, 0.9683, 0.7884], ["Be", 0.9744, 0.4498, 0.5692], ["O", 0.4477, 0.3085, 0.5328], ["Y", 0.0093, 0.8754, 0.4323], ["O", 0.2252, 0.407, 0.6605], ["Be", 0.0284, 0.0608, 0.35], ["Be", 0.9664, 0.6014, 0.3657], ["Be", 0.754, 0.6187, 0.3934], ["O", 0.3507, 0.0225, 0.6797], ["O", 0.2656, 0.1356, 0.8756], ["O", 0.2251, 0.3904, 0.3731], ["O", 0.6113, 0.2432, 0.3737], ["O", 0.0441, 0.6421, 0.7622], ["Be", 0.6246, 0.1103, 0.886], ["O", 0.988, 0.1061, 0.8585], ["Be", 0.0407, 0.1471, 0.4429], ["O", 0.9069, 0.6438, 0.41], ["O", 0.3604, 0.2731, 0.6458], ["Be", 0.7411, 0.0513, 0.3392], ["O", 0.1839, 0.5384, 0.455], ["Y", 0.9114, 0.6998, 0.8096], ["Be", 0.7907, 0.805, 0.3448], ["O", 0.1243, 0.5663, 0.6767], ["O", 0.2207, 0.9182, 0.4591], ["Be", 0.774, 0.281, 0.6225], ["O", 0.7728, 0.9884, 0.6134], ["O", 0.4079, 0.3222, 0.3508], ["Y", 0.5586, 0.9683, 0.5719], ["Be", 0.1392, 0.169, 0.875], ["O", 0.004, 0.9277, 0.7878], ["Y", 0.3696, 0.6133, 0.5165], ["O", 0.1583, 0.2271, 0.5788], ["O", 0.1669, 0.8889, 0.5626], ["O", 0.1363, 0.1279, 0.3994], ["Be", 0.1109, 0.442, 0.6313], ["Be", 0.7744, 0.0865, 0.6565], ["Be", 0.5749, 0.0882, 0.3893], ["Be", 0.1096, 0.3317, 0.3314], ["O", 0.0655, 0.2859, 0.4639], ["Be", 0.0124, 0.8462, 0.5486], ["O", 0.42, 0.6909, 0.3377], ["Be", 0.5166, 0.4507, 0.5597], ["Be", 0.6578, 0.6153, 0.6961], ["O", 0.0749, 0.9849, 0.6855], ["O", 0.684, 0.0406, 0.3949], ["O", 0.743, 0.1036, 0.5151], ["O", 0.4169, 0.2029, 0.4466], ["Y", 0.404, 0.644, 0.6851], ["O", 0.2367, 0.3233, 0.8967], ["Be", 0.9246, 0.2319, 0.2874], ["O", 0.486, 0.2681, 0.7626], ["O", 0.7663, 0.3742, 0.7148], ["O", 0.7016, 0.0285, 0.8677], ["O", 0.3342, 0.794, 0.7304], ["Y", 0.8635, 0.9054, 0.7151], ["Y", 0.545, 0.2433, 0.6762], ["O", 0.871, 0.4822, 0.3242], ["Be", 0.3625, 0.2917, 0.8933], ["Be", 0.0267, 0.5073, 0.3136], ["O", 0.7225, 0.9013, 0.3171], ["O", 0.1142, 0.6354, 0.3501], ["H", 0.8203, 0.1335, 0.2095], ["H", 0.6209, 0.8386, 0.3153], ["H", 0.8628, 0.043, 0.2426], ["H", 0.3665, 0.6547, 0.3057], ["H", 0.8022, 0.8275, 0.897], ["H", 0.1655, 0.8412, 0.8494], ["H", 0.2304, 0.4067, 0.8966], ["H", 0.1048, 0.812, 0.9088]]}, "definitions": "The barrier for holes is the channel's valence edge less the insulator's, and that for electrons is the insulator's conduction edge less the channel's. By our own rule, the glass's valence edge passes over one filled level for every 20 anions, which in oxides usually puts it 0.2 to 0.7 eV under the highest, and with nitrogen can put it further. Its conduction edge passes over up to as many empty levels that are spread over fewer than ten atoms.", "run_times": ["r²SCAN and HSE06 on the channel in our DFT code, 2 runs (3 to 12 atoms): 8 to 30 s each on 16 vCPUs (AMD EPYC, Intel Xeon).", "melt, quench and vibrations of the glass with PET-MAD, 6 runs (129 atoms): 2,192 to 3,341 s each on 4 vCPUs (AMD EPYC).", "r²SCAN relaxation of the glass in our DFT code, 6 runs (129 atoms): 73 to 225 s each on 16 vCPUs (AMD EPYC, Intel Xeon).", "levels of the glass in our DFT code, once with HSE06 and twice with dielectric-dependent PBE0, 6 runs (129 atoms): 179 to 435 s each on 16 vCPUs (AMD EPYC, Intel Xeon).", "melt and quench of the film with PET-MAD, 16 runs (154 atoms): 1,978 to 3,199 s each on 4 vCPUs (AMD EPYC).", "relaxation of the sheet on the film with PET-MAD and D3, 16 runs (190 atoms): 588 to 1,323 s each on 4 vCPUs (AMD EPYC).", "r²SCAN+rVV10 relaxation of the stack in our DFT code, 16 runs (190 atoms): 67 to 285 s each on 16 vCPUs (AMD EPYC)."]}